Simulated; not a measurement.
{"formula": "Na2TiVO5", "space_group": "Cmc2_1", "property": "Bader charges", "method": {"name": "r²SCAN+U (U = 1.4 eV on Ti and 1 eV on V), with Bader's analysis of the density", "program": "our DFT code", "known_error": "In our tests on over 100 crystals, our DFT code's and VASP's mean charges of an element differed by 0.01 e in the median, and by about 0.3 e at most, in perchlorates, where our DFT code's match a calculation with all the electrons."}, "notes": ["Sites are numbered by element in the order of the structure's list, and are given only where an element's atoms differ by 0.05 e or more.", "A Bader charge is not an oxidation state: in a salt it's usually smaller, and in an alloy it also counts how the atoms share the space.", "Our own script averages the atoms' charges, and gives any maximum of the density on a bond between two like atoms of a non-metal or metalloid to those atoms.", "The remaining notes are on the crystal's structure and ground state.", "r²SCAN+U can choose the wrong magnetic order, or give one to a crystal that really has none.", "A U can give moments to a compound with one d electron that really has none, as it does the metal SrVO₃, and VO₂, whose ions really pair."], "caution": "The crystal's structure or ground state is in some doubt; see the notes after the results.", "structure": {"cell": {"a": 3.073, "b": 12.229, "c": 11.255}, "sites": [["Na", "4a", 0, 0.0795, 0], ["Na", "4a", 0, 0.1609, 0.3752], ["Ti", "4a", 0, 0.234, 0.6355], ["V", "4a", 0, 0.4682, 0.2292], ["O", "4a", 0, 0.0586, 0.6389], ["O", "4a", 0, 0.2677, 0.0251], ["O", "4a", 0, 0.3075, 0.2481], ["O", "4a", 0, 0.3779, 0.6686], ["O", "4a", 0, 0.4959, 0.8726]], "relaxed_in": "r²SCAN+U (U = 1.4 eV on Ti and 1 eV on V)", "starting_structure": "a calculated one from the Alexandria database"}, "values": {"mean_charges_e": {"Na": 0.88, "Ti": 2.33, "V": 2.12, "O": -1.24}, "charges_of_unlike_sites_e": {"O1": -1.23, "O2": -1.32, "O3": -1.29, "O4": -1.24, "O5": -1.13}, "mean_basin_volumes_Å3": {"Na": 8.2, "Ti": 7.2, "V": 7.6, "O": 14.9}}, "ground_state": {"method": "r²SCAN+U", "program": "our DFT code", "energy_above_hull_meV_per_atom": 45, "magnetic_order": "ferromagnetic", "kind_of_order_is_decided_in_this_method": false}, "notes_on_the_results": {"notes": ["The remaining notes are on the crystal's structure and ground state.", "The magnetic order is undecided, since the lowest states are too close to rank with confidence."]}, "run_times": {"this_property": ["Our DFT code, r²SCAN+U single point with Bader charges (18 atoms, 192 k-points, spin-polarised): 51 s on 16 vCPUs (Intel Xeon)."]}}